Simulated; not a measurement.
{"formula": "HgCdSe2", "space_group": "R3m", "property": "Raman spectrum", "method": {"name": "harmonic modes at Γ, from force constants by displacements in r²SCAN+rVV10", "program": "The DFT code, with our own scripts for the modes and their symmetries", "known_error": "In our tests on 8 metals, half of 23 measured Raman lines were met within 2.1%, but three were 13 to 15% off."}, "notes": ["Only a few kinds of bond are examined in naming a mode's motion, so it may also stretch others.", "The lines' areas aren't calculated.", "The k-points can move a metal's low modes far: in our tests a denser mesh raised one by half in one metal, and made a large imaginary one real in another.", "The values leave out spin–orbit coupling."], "caution": "Some of these results are doubtful; see the notes after them.", "values": {"lines_allowed_by_symmetry": 6, "strongest_line_cm-1": null, "strongest_line_percent_of_area": null, "strongest_line_efficiency_1e-9_per_cm_per_sr": null, "total_efficiency_1e-9_per_cm_per_sr": null, "lines": [{"frequency_cm-1": 22, "symmetry": "E", "kinetic_energy_and_motion": "Cd 37%, Hg 35%, Se 28%"}, {"frequency_cm-1": 99, "symmetry": "A1", "kinetic_energy_and_motion": "Hg 51%, Cd 32%, Se 18%"}, {"frequency_cm-1": 135, "symmetry": "E", "kinetic_energy_and_motion": "Se 75%, Hg 22%; stretches Hg–Se"}, {"frequency_cm-1": 148, "symmetry": "A1", "kinetic_energy_and_motion": "Se 61%, Cd 34%; stretches Cd–Se and Hg–Se"}, {"frequency_cm-1": 173, "symmetry": "E", "kinetic_energy_and_motion": "Se 64%, Cd 36%; stretches Cd–Se"}, {"frequency_cm-1": 185, "symmetry": "A1", "kinetic_energy_and_motion": "Se 88%; stretches Cd–Se and Hg–Se"}], "optical_modes_by_where_symmetry_allows_them": {"Raman and infrared": "3A1 + 3E"}}, "structure": {"cell": {"a": 4.334, "c": 21.164}, "sites": [["Hg", "3a", 0, 0, 0], ["Cd", "3a", 0, 0, 0.4992], ["Se", "3a", 0, 0, 0.1258], ["Se", "3a", 0, 0, 0.6243]], "relaxed_in": "r²SCAN+rVV10", "starting_structure": "a calculated one from the Alexandria database"}, "ground_state": {"method": "r²SCAN+rVV10", "program": "dft", "energy_above_hull_meV_per_atom": 16, "magnetic_order": "none"}, "notes_on_the_results": {"notes": ["In r²SCAN+rVV10 the crystal has no gap, so any laser would be in resonance.", "A separate calculation of its harmonic spectrum, by frozen waves, found no imaginary mode at its own wavevectors.", "The remaining notes are on the crystal's structure and ground state.", "The ground state's bands, in r²SCAN+rVV10, touch or overlap only slightly, and that functional can close a real gap."]}, "run_times": {"this_property": ["r²SCAN+rVV10 finite-difference Γ-point phonons with their ground state (4 atoms, 2,048 k-points): 3.1 min on 16 vCPUs (AMD EPYC)."]}}